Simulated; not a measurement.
{"material": "amorphous Ti₀.₉Zr₀.₁O₂ on GaSb", "family": "amorphous insulators on silicon, germanium and other cubic channels", "design": {"channel": "GaSb", "host": "Ti", "guest": "Zr", "share": 0.1, "nitrogen": 0}, "what": "one cell of amorphous Ti₀.₉Zr₀.₁O₂", "formula": "Ti31Zr3O68", "method": "Quenched from the melt with the learned potential PET-MAD, which also gave the vibrations, and relaxed with its cell in r²SCAN (our DFT code). The gap with vibrations is from one snapshot, so its difference from the gap at rest is noisy. A gap is at Γ. It passes over one filled level for every 20 anions, and up to as many empty ones that are spread over fewer than ten atoms. The number of empty levels that are passed over is 0 in r²SCAN, 0 in HSE06, and in dielectric-dependent PBE0 0 at rest and 2 in the snapshot. So those four gaps may not all end on the same level. With no empty level passed over in each, and the same filled ones, the gaps would be 3.07, 4.23, 4.62 and 4.09 eV. Our DFT code is version 0.2.0, and VASP is version 6.6.1, in our patched build r10. PET-MAD gives forces in two ways, as the gradient of its energy and by a quicker direct prediction, which needn't agree with it. This cell was quenched with the gradient, and the glasses in the method's own check against measurements with the direct forces. The optical permittivity is from r²SCAN in VASP.", "check_against_measurements": {"summary": "This method failed its check, against internal photoemission from one group on 12 channels and photoemission from seven groups on silicon. Between channels, a change in the insulator's conduction edge over the channel's valence edge was 0.68 eV off (root mean square), where 0.5 was allowed and predicting no change gives 0.70. A change of insulator was 0.69 eV off for electrons, against 0.64, and 0.87 for holes, against 0.92. Without silica, both were about twice as far off as predicting no change. Against internal photoemission, the conduction edges of insulators other than silica lay 0.5 eV too low on silicon, on average, and 0.5 eV too high on germanium. Barriers for holes were 0.7 eV too high on average, and Al₂O₃'s and HfO₂'s on silicon 0.9 to 2.3 eV too high. Nine of the alloy channels weren't compared, SiGe among them. The channel's gap, which the barrier for electrons subtracts, is unchecked, as are the density, the permittivity and the bonds.", "properties": {}}, "caveats": ["By our own rule, a cell is partly crystallised if its cations' strongest Bragg peak is over half a perfect crystal's. Glassy ones have 0.15 to 0.4 of it, and some lie between.", "The hybrid's gaps of these glasses can miss those of real films by about 2 eV either way. Silica's is 9.9 eV against a measured 8.9 (Afanas'ev and Stesmans, 2000)."], "quench_ps": 14.7, "partly_crystallised": false, "density_g_cm3": 3.587, "optical_permittivity_zz": 4.767, "gap_ev": {"r2scan": 3.073, "hse06": 4.231, "dielectric_dependent_pbe0": 4.619, "dielectric_dependent_pbe0_with_vibrations": 4.447}, "cations": {"Ti": {"anions_around": 5.226, "median_bond_angstrom": 1.9}, "Zr": {"anions_around": 7.333, "median_bond_angstrom": 2.175}}, "largest_force_left_ev_angstrom": 0.04, "structure_from_learned_potential": {"lattice_angstrom": [[10.992, 0.0, 0.0], [0.0, 10.992, 0.0], [0.0, 0.0, 10.992]], "sites_fractional": [["O", 0.6301, 0.7623, 0.1825], ["O", 0.3764, 0.635, 0.5567], ["O", 0.7024, 0.8956, 0.3769], ["O", 0.2429, 0.404, 0.3907], ["Ti", 0.7763, 0.717, 0.5297], ["Ti", 0.4196, 0.4671, 0.5721], ["O", 0.7836, 0.108, 0.5465], ["Ti", 0.7409, 0.4024, 0.0198], ["O", 0.4977, 0.5185, 0.1922], ["O", 0.9937, 0.5738, 0.2425], ["Ti", 0.2827, 0.7411, 0.1001], ["O", 0.0334, 0.9783, 0.4777], ["Zr", 0.1055, 0.3738, 0.5307], ["O", 0.3413, 0.9599, 0.8727], ["O", 0.3889, 0.6523, 0.011], ["Ti", 0.8426, 0.2817, 0.4482], ["Ti", 0.4486, 0.7851, 0.5059], ["Ti", 0.8296, 0.1909, 0.7001], ["O", 0.5334, 0.2811, 0.2067], ["Ti", 0.1068, 0.0931, 0.5735], ["O", 0.5492, 0.4547, 0.684], ["Zr", 0.0081, 0.0821, 0.8879], ["O", 0.9671, 0.2269, 0.5667], ["Ti", 0.8568, 0.494, 0.2663], ["O", 0.741, 0.7577, 0.923], ["O", 0.4961, 0.4755, 0.4211], ["O", 0.9784, 0.5947, 0.8899], ["O", 0.0914, 0.8518, 0.2579], ["O", 0.0126, 0.2332, 0.0288], ["O", 0.5896, 0.1577, 0.4285], ["O", 0.7057, 0.3687, 0.3666], ["O", 0.6765, 0.2529, 0.7639], ["O", 0.5968, 0.7108, 0.497], ["Ti", 0.7635, 0.726, 0.0794], ["O", 0.7197, 0.2273, 0.0403], ["O", 0.3219, 0.3879, 0.0304], ["O", 0.4064, 0.3001, 0.8068], ["O", 0.2451, 0.6289, 0.2241], ["O", 0.6207, 0.9457, 0.8396], ["O", 0.7613, 0.6059, 0.3611], ["Ti", 0.2412, 0.2995, 0.7942], ["Ti", 0.1475, 0.5238, 0.2929], ["Ti", 0.2286, 0.253, 0.3033], ["Ti", 0.0585, 0.7338, 0.8657], ["O", 0.1851, 0.2478, 0.6504], ["O", 0.7638, 0.5561, 0.1165], ["O", 0.2719, 0.0512, 0.543], ["Ti", 0.4743, 0.9587, 0.7742], ["O", 0.8043, 0.4388, 0.8641], ["Ti", 0.5748, 0.1612, 0.103], ["Ti", 0.4431, 0.4965, 0.0432], ["O", 0.4693, 0.9483, 0.4293], ["O", 0.7787, 0.3498, 0.5953], ["O", 0.1537, 0.746, 0.0026], ["O", 0.4502, 0.2928, 0.5502], ["O", 0.883, 0.0416, 0.0322], ["O", 0.2399, 0.1728, 0.1418], ["O", 0.8365, 0.0503, 0.7857], ["Ti", 0.7184, 0.4534, 0.7075], ["Ti", 0.4149, 0.0984, 0.4932], ["O", 0.3739, 0.1927, 0.358], ["O", 0.4864, 0.0951, 0.6678], ["O", 0.2061, 0.1773, 0.9013], ["Ti", 0.985, 0.4383, 0.8253], ["O", 0.7715, 0.5881, 0.6381], ["O", 0.1272, 0.2069, 0.417], ["O", 0.9951, 0.0782, 0.2226], ["O", 0.9495, 0.3939, 0.3948], ["Ti", 0.2991, 0.0313, 0.0164], ["Zr", 0.5809, 0.6152, 0.3169], ["O", 0.2116, 0.7849, 0.4943], ["O", 0.1388, 0.4, 0.886], ["O", 0.1449, 0.7009, 0.7266], ["O", 0.9262, 0.7521, 0.4739], ["O", 0.2602, 0.4633, 0.6361], ["O", 0.4537, 0.753, 0.3249], ["Ti", 0.5224, 0.2574, 0.7045], ["O", 0.9539, 0.863, 0.855], ["O", 0.0107, 0.4599, 0.6716], ["Ti", 0.7787, 0.8817, 0.8089], ["O", 0.0787, 0.0399, 0.7218], ["Ti", 0.5647, 0.8877, 0.281], ["O", 0.1118, 0.5661, 0.466], ["O", 0.4486, 0.1205, 0.0126], ["O", 0.766, 0.8283, 0.6558], ["O", 0.4521, 0.845, 0.6593], ["O", 0.1404, 0.3769, 0.1949], ["Ti", 0.723, 0.0604, 0.4053], ["Ti", 0.8933, 0.1776, 0.1333], ["Ti", 0.5498, 0.3127, 0.3673], ["Ti", 0.1781, 0.2981, 0.0496], ["O", 0.8862, 0.8152, 0.1282], ["Ti", 0.2041, 0.6429, 0.586], ["O", 0.337, 0.9023, 0.1165], ["O", 0.5877, 0.4371, 0.9775], ["O", 0.8561, 0.3602, 0.1551], ["O", 0.946, 0.2535, 0.8042], ["O", 0.6012, 0.0297, 0.2043], ["Ti", 0.0657, 0.832, 0.4203], ["O", 0.119, 0.9892, 0.0159], ["Ti", 0.0086, 0.9389, 0.1377], ["O", 0.8143, 0.167, 0.3159]]}, "structure_after_r2scan": {"lattice_angstrom": [[10.965, 0.032, -0.066], [0.032, 11.062, 0.062], [-0.066, 0.062, 10.86]], "sites_fractional": [["O", 0.6323, 0.7609, 0.189], ["O", 0.3851, 0.6308, 0.5562], ["O", 0.7245, 0.8957, 0.3944], ["O", 0.237, 0.406, 0.3949], ["Ti", 0.7685, 0.7403, 0.5113], ["Ti", 0.4221, 0.4636, 0.5753], ["O", 0.7847, 0.1132, 0.5461], ["Ti", 0.7395, 0.3981, 0.017], ["O", 0.4916, 0.5063, 0.1953], ["O", 0.987, 0.5748, 0.2401], ["Ti", 0.2911, 0.7407, 0.1066], ["O", 0.0382, 0.9739, 0.4786], ["Zr", 0.1007, 0.3756, 0.5327], ["O", 0.3445, 0.963, 0.8692], ["O", 0.3949, 0.6538, 0.014], ["Ti", 0.841, 0.2842, 0.4491], ["Ti", 0.4094, 0.7955, 0.4916], ["Ti", 0.8271, 0.192, 0.7033], ["O", 0.5388, 0.273, 0.2051], ["Ti", 0.107, 0.0945, 0.571], ["O", 0.5493, 0.4505, 0.6902], ["Zr", 0.01, 0.0832, 0.889], ["O", 0.9671, 0.2304, 0.5687], ["Ti", 0.8495, 0.4941, 0.2646], ["O", 0.7417, 0.7589, 0.9238], ["O", 0.5011, 0.473, 0.4266], ["O", 0.9821, 0.5943, 0.8914], ["O", 0.0945, 0.848, 0.2621], ["O", 0.0133, 0.2296, 0.0314], ["O", 0.5906, 0.1598, 0.43], ["O", 0.7072, 0.3693, 0.3629], ["O", 0.6771, 0.2399, 0.7723], ["O", 0.5878, 0.739, 0.4628], ["Ti", 0.7636, 0.7245, 0.0818], ["O", 0.7215, 0.2213, 0.0424], ["O", 0.3206, 0.3881, 0.0287], ["O", 0.4079, 0.2953, 0.8129], ["O", 0.2419, 0.6247, 0.2249], ["O", 0.6203, 0.942, 0.8337], ["O", 0.7535, 0.6063, 0.3535], ["Ti", 0.2424, 0.2975, 0.7961], ["Ti", 0.1398, 0.5255, 0.2931], ["Ti", 0.2272, 0.2571, 0.3051], ["Ti", 0.0625, 0.7321, 0.8684], ["O", 0.1873, 0.2498, 0.6489], ["O", 0.7612, 0.5534, 0.1103], ["O", 0.2725, 0.0531, 0.5421], ["Ti", 0.4731, 0.9532, 0.7664], ["O", 0.8018, 0.4424, 0.8592], ["Ti", 0.5834, 0.1488, 0.1117], ["Ti", 0.4421, 0.4942, 0.0416], ["O", 0.4657, 0.9522, 0.4242], ["O", 0.7724, 0.3497, 0.5975], ["O", 0.1597, 0.746, 0.006], ["O", 0.4499, 0.2912, 0.5549], ["O", 0.8838, 0.0389, 0.0327], ["O", 0.2407, 0.175, 0.1447], ["O", 0.8403, 0.0482, 0.7862], ["Ti", 0.7196, 0.4675, 0.6984], ["Ti", 0.4165, 0.1019, 0.4947], ["O", 0.3754, 0.2025, 0.3605], ["O", 0.4883, 0.0936, 0.666], ["O", 0.2074, 0.1754, 0.9034], ["Ti", 0.9821, 0.4389, 0.8263], ["O", 0.7522, 0.5988, 0.6178], ["O", 0.1233, 0.2088, 0.4153], ["O", 0.9961, 0.0716, 0.2253], ["O", 0.9492, 0.3974, 0.397], ["Ti", 0.3015, 0.0316, 0.0154], ["Zr", 0.57, 0.6143, 0.3162], ["O", 0.2311, 0.7861, 0.4921], ["O", 0.137, 0.3965, 0.8858], ["O", 0.1495, 0.7018, 0.7258], ["O", 0.9257, 0.7544, 0.467], ["O", 0.2593, 0.4659, 0.6411], ["O", 0.4363, 0.7562, 0.3075], ["Ti", 0.5252, 0.2549, 0.7109], ["O", 0.9569, 0.8593, 0.8563], ["O", 0.0031, 0.4631, 0.6702], ["Ti", 0.7816, 0.8827, 0.8078], ["O", 0.0812, 0.0437, 0.7221], ["Ti", 0.5737, 0.8755, 0.302], ["O", 0.1132, 0.5759, 0.4688], ["O", 0.4545, 0.1126, 0.0219], ["O", 0.7694, 0.8309, 0.6529], ["O", 0.443, 0.8441, 0.6473], ["O", 0.1374, 0.3796, 0.1937], ["Ti", 0.7266, 0.0626, 0.4028], ["Ti", 0.8937, 0.1748, 0.1347], ["Ti", 0.5497, 0.3115, 0.3659], ["Ti", 0.1766, 0.2989, 0.0511], ["O", 0.8879, 0.8121, 0.1297], ["Ti", 0.2126, 0.6344, 0.5918], ["O", 0.3339, 0.9033, 0.1153], ["O", 0.5854, 0.434, 0.9758], ["O", 0.8551, 0.3596, 0.153], ["O", 0.9447, 0.2547, 0.8069], ["O", 0.6146, 0.0211, 0.2242], ["Ti", 0.0707, 0.8282, 0.4233], ["O", 0.1203, 0.9883, 0.0169], ["Ti", 0.0092, 0.936, 0.1372], ["O", 0.8178, 0.1702, 0.3146]]}, "run_times": ["r²SCAN and HSE06 on the channel's crystal in our DFT code (8 atoms): 64 s on 16 vCPUs (AMD EPYC).", "melt and quench of the insulator on the channel with PET-MAD, 10 runs (256 atoms): 940 to 3,460 s each on 16 vCPUs (AMD EPYC, Intel Xeon).", "r²SCAN relaxation of the stack in our DFT code, 10 runs (256 atoms): 298 to 806 s each on 16 vCPUs (AMD EPYC, Intel Xeon).", "melt, quench and vibrations of the glass with PET-MAD, on its energy's gradient, 6 runs (102 atoms): 3,658 to 3,861 s each on 4 vCPUs (AMD EPYC).", "r²SCAN relaxation of the glass in our DFT code, 6 runs (102 atoms): 208 to 464 s each on 16 vCPUs (AMD EPYC, Intel Xeon).", "levels of the glass in our DFT code, once with HSE06 and twice with dielectric-dependent PBE0, 6 runs (102 atoms): 257 to 1,268 s each on 16 vCPUs (AMD EPYC, Intel Xeon)."]}